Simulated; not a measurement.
{"formula": "Sr4CaCr2O6S2", "space_group": "P-4m2", "property": "magnetic ground state among collinear orders", "method": {"name": "r²SCAN", "program": "dft", "known_error": "On insulators without a U in our tests, it told rightly whether a magnet has a net moment or is an antiferromagnet in 124 of 135, missed measured ordered moments by 0.4 μB on average, and gave an order to 9 of 22 that really have none. Its competing phases and elements may have used any of our builds. Put on one zero, their energies agreed within 0.13 meV per atom in nine of ten, but about one magnetic run in fifty ended in another state."}, "notes": ["The moments are spins alone, and a site's is that within a sphere whose radius is about 0.4 of its atom's shortest bond."], "caution": "Some of these results are doubtful; see the notes after them.", "structure": {"cell": {"a": 3.913, "c": 16.397}, "sites": [["Sr", "2g", 0, 0.5, 0.2062], ["Sr", "2g", 0, 0.5, 0.4179], ["Ca", "1a", 0, 0, 0], ["Cr", "2g", 0, 0.5, 0.6817], ["O", "2e", 0, 0, 0.3034], ["O", "2f", 0.5, 0.5, 0.3036], ["O", "2g", 0, 0.5, 0.5671], ["S", "2g", 0, 0.5, 0.8857]], "relaxed_in": "r²SCAN", "starting_structure": "a calculated one from the Materials Project"}, "values": {"magnetic_order": "antiferromagnetic", "kind_of_order_is_decided_in_this_method": true, "net_moment_μB_per_formula_unit": 0.0, "site_moments_μB": {"Cr": [2.24, -2.24]}, "list_of_orders": [{"order": "spins opposed in half of the Cr–Cr pairs at 3.91 Å, half at 6.54 Å and half at 10.90 Å", "energy_meV_per_magnetic_atom": -4.6}, {"order": "the ground state's order (spins opposed in all of the Cr–Cr pairs at 3.91 Å, half at 6.54 Å and half at 10.90 Å)", "energy_meV_per_magnetic_atom": -2.8}, {"order": "spins opposed in none of the Cr–Cr pairs at 3.91 Å, all at 6.54 Å and none at 10.90 Å", "energy_meV_per_magnetic_atom": -1.5}, {"order": "spins opposed in none of the Cr–Cr pairs at 3.91 Å, all at 6.54 Å and all at 10.90 Å", "energy_meV_per_magnetic_atom": -1.5}, {"order": "parallel spins", "energy_meV_per_magnetic_atom": 0}]}, "ground_state": {"method": "r²SCAN", "program": "dft", "energy_above_hull_meV_per_atom": 80}, "notes_on_the_results": {"notes": ["By their coarse meshes of k-points, the list's energies can be several meV off.", "Spins are opposed in all of the Cr–Cr pairs at 3.91 Å and in none at 5.53 Å. The spins form alternating (110) layers, 2.8 Å apart. The pairs that O bridges at over 140° are Cr–O–Cr at 3.91 Å (166°), all opposed.", "This is the lowest state found from nine collinear starts. The list's distances and energies, per Cr, are from rougher runs with fewer k-points, on the structure relaxed from parallel spins. With the two compared states relaxed and with the full k-points, this state lies 9.7 meV per Cr below parallel spins. The order that is lowest in the list has no final run to set against this one, so the pattern of the opposed spins is in doubt. The list leaves out further states, from 0.0 up.", "Without a U, the gap in r²SCAN of a compound with moments on an open d shell can be several times too narrow."]}}